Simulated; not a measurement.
{"formula": "Hf", "space_group": "P6_3/mmc", "property": "the elastic constants, and the bulk, shear and Young's moduli", "method": {"name": "small strains, starting from the crystal as relaxed in PBE+D3", "program": "our DFT code", "run_in": "PBE+D3", "as_run": ["Our DFT code strained the relaxed crystal, in PBE+D3."], "in_general": "The cell is strained slightly along each independent direction, its atoms are relaxed, and the elastic constants are read from the stresses, in the ground state's own method and magnetic order. The moduli are Hill's means for a dense polycrystal at 0 K. They say how a perfect crystal gives at first, and nothing of when it yields or breaks. Our DFT code, VASP or ABINIT gives the forces and stresses, and our own scripts fit the constants to them. Outside our DFT code they also relax the atoms, and they correct VASP's stress for its cutoff."}, "notes": ["Our DFT code strained the relaxed crystal, in PBE+D3."], "structure": {"cell": {"a": 3.17, "c": 5.018}, "sites": [["Hf", "2c", "1/3", "2/3", 0.25]], "relaxed_in": "PBE+D3", "starting_structure": "a measured one from the Crystallography Open Database"}, "values": {"bulk_modulus_in_GPa": 112, "shear_modulus_in_GPa": 58, "Young's_modulus_in_GPa": 149}, "notes_on_the_results": {"notes": ["Elastic constants in GPa (atoms relaxed under strains of about 2%, x along a and y in the plane of a and b): C₁₁ = 190, C₁₂ = 71.9, C₁₃ = 70.1, C₃₃ = 206, C₄₄ = 54.3.", "A polycrystal, by Hill's mean: bulk modulus 112 GPa, shear modulus 58.3 GPa, Young's modulus 149 GPa, Poisson's ratio 0.28."]}, "run_times": {"this_calculation": ["Our DFT code, PBE+D3 relaxation in a fixed cell for the elastic constants, 2 runs (2 atoms, 10,816 k-points, 1 step): 8 to 16 s each on 4 vCPUs.", "Our DFT code, PBE+D3 relaxation in a fixed cell for the elastic constants, 2 runs (2 atoms, 10,816 k-points, 3 steps): 26 to 28 s each on 16 vCPUs (AMD EPYC).", "Together these used 16 vCPU-minutes."]}}